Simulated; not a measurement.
{"formula": "AgInTe2", "space_group": "I-42d", "property": "relaxed structure and formation energy", "method": {"name": "r²SCAN+rVV10", "program": "dft", "known_error": "On compounds with a large volume per atom in our tests, it missed measured formation enthalpies by 0.06 eV per atom and volumes by 1.7% on average. Its competing phases and elements may have used one too. Put on one zero, their energies agreed within 0.13 meV per atom in nine of ten, but about one magnetic run in fifty ended in another state."}, "notes": ["A learned potential took the relaxation's first steps, and DFT finished it. No distortion of lower symmetry was looked for, except any that an order of spins or orbitals brings, so the crystal may be unstable against one.", "The values with spin–orbit coupling rest on a further run, with no atom moved. All the others leave it out.", "The hull is built from a list of measured and predicted phases of these elements, in the same method. Most of those were relaxed by a learned potential and then loosely by DFT, which in a few left the potential's cell as it was.", "In our tests the cohesive energies of 22 transition metals missed by 0.4 eV per atom on average, and a compound carries its elements' errors in proportion.", "The formation energy is relative to fcc Ag, fcc In and trigonal Te.", "r²SCAN+rVV10 puts Cu's and Ag's filled d levels too high, so such a compound's gap is typically 0.6 to 1.1 eV too narrow, and can close.", "With spin–orbit coupling a gap in r²SCAN+rVV10 is usually too narrow, so it needn't be nearer the real one than the gap without."], "caution": "Some of these results are doubtful; see the notes after them.", "values": {"formation_energy_eV_per_atom": -0.325, "energy_above_hull_meV_per_atom": 0, "cohesive_energy_eV_per_atom": 3.03, "band_gap_eV": 0.56, "gap_is_direct": true, "least_direct_gap_eV": 0.56, "density_g_per_cm3": 5.93, "volume_Å3_per_atom": 33.44, "magnetic_order": "none", "formation_energy_with_spin_orbit_eV_per_atom": -0.319, "band_gap_with_spin_orbit_eV": 0.37, "least_direct_gap_with_spin_orbit_eV": 0.37, "dimensions_of_bonding": 3, "is_polar": false, "nearest_neighbours_Å": {"Ag–Te": 2.77, "In–Te": 2.81}, "neighbours": {"Ag": "4 Te at 2.77 Å [AgTe₄ tetrahedron]", "In": "4 Te at 2.81 Å [InTe₄ tetrahedron]", "Te": "2 Ag at 2.77 Å and 2 In at 2.81 Å"}, "lowest_mixture_of_other_formulas": [{"formula": "AgIn5Te8", "space_group": "C2", "share_of_atoms": 0.7, "formation_energy_eV_per_atom": -0.401, "structure_is_from": "the Materials Project"}, {"formula": "Ag2Te", "space_group": "P2_1/c", "share_of_atoms": 0.3, "formation_energy_eV_per_atom": -0.081, "structure_is_from": "the Materials Project"}], "energy_above_that_mixture_meV_per_atom": -20}, "measured": ["Measured at an unlisted temperature: a = 6.467 Å and c = 12.633 Å (Kasiviswanathan et al., Journal of Materials Science Letters, 1986; COD 1509412). The relaxed volume is 1.3% larger. In the measured cell, the relaxed fractional coordinates put every atom within 0.11 Å of its measured place.", "The measured enthalpy of formation is −0.298 eV per atom, at 298 K, by electromotive force measurements, taken here to be of the form with space group I-42d (Moroz et al., Energies, 2022).", "The measured band gap is 1.04 eV, at an unstated temperature, taken here to be of the form with space group I-42d (quoted by Ghosh et al., arXiv:2401.16805, 2024).", "The measured longitudinal speed of sound is 3.12 km/s, at room temperature, by ultrasonic pulse-echo, on a polycrystal (Xie et al., Energy & Environmental Science, 2020).", "The measured transverse speed of sound is 1.5 km/s, at room temperature, by ultrasonic pulse-echo, on a polycrystal (Xie et al., Energy & Environmental Science, 2020).", "The measured pressure of the first change of structure is about 3 GPa, to a rock-salt type, possibly slightly distorted, by nuclear magnetic resonance, on a powder (Guehne et al., arXiv:2201.13116, 2022).", "The measured thermal conductivity of the lattice is 2.05 W/(m K), at room temperature, by the laser flash method, on a dense polycrystal (Charoenphakdee et al., Materials Transactions, 2009).", "The measured highest infrared-active phonon that isn't an LO mode is 168 cm⁻¹, by far-infrared reflectivity, on a polycrystal (Nikolic et al., Fizika, 1978).", "A measured enthalpy of formation is usually for about 298 K, and from the elements in their standard states. It includes zero-point motion and the heat that the compound and its elements take up from 0 K, which a calculated formation energy leaves out.", "A measured gap includes the effects of vibrations and of spin–orbit coupling, which usually narrow it, and an optical one is lower again by the exciton's binding. Where the gap is indirect, a value that isn't said to be direct or indirect may be the lowest direct gap.", "Measured: band gap 0.96 eV (chalcopyrite).", "Measured: band gap 1.0 eV (approximate).", "Measured: band gap 1.0 eV.", "Measured: cohesive energy 2.68 eV per atom (mass spectrometry).", "Measured: cohesive energy 2.68 eV per atom (heat of atomization).", "Measured: density 6.12 g/cm³ (chalcopyrite, X-ray).", "Measured: density 6.08 g/cm³ (chalcopyrite).", "Measured: formation enthalpy -115.1 kJ/mol (powder, 298 K, solid-state EMF at 420-489 K).", "Measured: formation enthalpy -115 kJ/mol (at 298 K, by electromotive force measurements).", "Measured: formation enthalpy -123 kJ/mol.", "Measured: smallest direct gap 1.12 eV (300 K, absorption).", "Measured: volume 33.02 Å³/atom (diffraction)."], "structure": {"cell": {"a": 6.476, "c": 12.758}, "sites": [["Ag", "4a", 0, 0, 0], ["In", "4b", 0, 0, 0.5], ["Te", "8d", 0.2457, 0.25, 0.125]], "relaxed_in": "r²SCAN+rVV10", "before_relaxation": {"source": "a measured one from the Crystallography Open Database", "space_group": "I-42d", "cell": {"a": 6.467, "c": 12.633}, "sites": [["Ag", "4a", 0, 0, 0], ["In", "4b", 0, 0, 0.5], ["Te", "8d", 0.2618, 0.25, 0.125]]}}, "notes_on_the_results": {"notes": ["With a gap as narrow as this crystal's, r²SCAN+rVV10 can put the wrong valley lowest, as it does in Ge.", "Through its 4 Te, Ag shares corners with 4 Ag (Ag–Te–Ag 110°) and 8 In. Through its 4 Te, In shares corners with 8 Ag and 4 In (In–Te–In 108°).", "Another structure of this formula, one built by analogy with a form of AgInS₂, in space group Pna2_1, lies 6 meV per atom above the crystal.", "The relaxed crystal is itself among the listed phases, one from the Materials Project, and the Materials Project or the COD lists a sample in its space group.", "No moments survive from a start with parallel spins.", "The band gap is direct, at Γ."]}, "run_times": {"relaxation_and_ground_state": ["r²SCAN+rVV10 single point, 4 runs (8 atoms): from 6 s (32 k-points, spin-polarised) to 13 s (128 k-points) on 4 vCPUs, summing to 37 s.", "r²SCAN+rVV10 relaxation (8 atoms, 75 k-points, 4 steps): 10 s on 4 vCPUs (AMD EPYC 9R45).", "r²SCAN+rVV10 single point with band energies, 2 runs (8 atoms, 5×5×5 k-mesh): 11 s (bands at 3 k-points) and 65 s (bands at 61 k-points) on 4 vCPUs.", "r²SCAN+rVV10+SOC single point with band energies, 2 runs (8 atoms, 75 k-points): 10 s (bands at 9 k-points) and 49 s (with a search for the band edges over many further k-points) on 16 vCPUs.", "Together these used 24 vCPU-minutes."]}}